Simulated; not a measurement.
{"formula": "LaMgCuAu", "space_group": "F-43m", "property": "optical response and colour of a metal", "method": {"name": "r²SCAN", "program": "dft", "known_error": "In our tests on 21 metals, its reflectance near 633 nm missed the measured one by 4 percentage points in the median, but by 19 to 28 in copper, TiN and AuAl₂, and in an earlier test by 38 in VN."}, "notes": ["The spectrum is that of independent particles, without local fields or spin–orbit coupling. The free electrons' damping isn't calculated, but taken as 0.1 eV. The transitions between bands are smeared by 0.1 eV, and their lifetimes, which would smooth peaks and dips, are left out.", "A reflectance is a flat surface's at normal incidence, and the colour is that of its mirror reflection in daylight. They and ε are means over polarisations. The film is free-standing and has that mean ε, and the sunlight is AM1.5G. The sphere is far smaller than the wavelength, and a value for a range is a mean over photon energy. The dip is the lowest clear local minimum from 390 to 750 nm, and its place is only rough.", "r²SCAN puts the filled d bands of Cu and Au too high, so any transitions from them begin too low, in a true metal by some tenths of an eV. r²SCAN misplaces the f levels of La, so the transitions from or to them are unreliable.", "The lowest plasmon is taken as the first energy at which ε₁ rises through zero with an ε₂ under 2, or under 5 if that zero is sharp. The strongest peak of energy loss can lie far higher. Over 8 eV ε₁ often grazes zero, so the plasmon can be many eV wide, and another zero could have counted. Its energy hasn't been tested against measurement."], "values": {"unscreened_plasma_energy_of_free_electrons_eV": 5.06, "lowest_plasmon_eV": 11.84, "interband_onset_eV": null, "reflectance_percent": {"450 nm": 46, "550 nm": 57, "633 nm": 62, "650 nm": 63}, "permittivity_at_633_nm": {"ε1": -7.8, "ε2": 13}, "dip_in_reflectance": {"wavelength_nm": 470, "reflectance_percent": 44}, "interband_ε2": {"0.5 eV": 39, "0.75 eV": 33, "1 eV": 28, "1.25 eV": 23, "1.5 eV": 23, "2 eV": 12, "3 eV": 8.4, "5 eV": 7.0}, "plasmonic_quality_−ε1/ε2_at_633_nm": 0.61, "colour_CIELAB": {"L*": 80, "a*": 2, "b*": 11, "C*": 11}, "sunlight_absorbed_by_an_opaque_piece_percent": 37, "daylight_through_a_10_nm_film_percent": 37, "absorption_of_a_small_sphere_in_water_um2_per_um3": {"400 to 700 nm": 26, "700 to 1350 nm": 5.6}, "mean_interband_ε2_from_800_to_2500_nm": 28}, "structure": {"cell": {"a": 7.039}, "sites": [["La", "4a", 0, 0, 0], ["Mg", "4b", 0.5, 0.5, 0.5], ["Cu", "4c", 0.25, 0.25, 0.25], ["Au", "4d", 0.75, 0.75, 0.75]], "relaxed_in": "r²SCAN", "starting_structure": "a calculated one from the Alexandria database"}, "ground_state": {"method": "r²SCAN", "program": "dft", "energy_above_hull_meV_per_atom": 122, "magnetic_order": "none"}, "notes_on_the_results": {"notes": ["The mean ε₁ first rises through zero at 3.86 eV, but with an ε₂ of 4.1 that is too damped to count as a plasmon. With such a loss a zero counts only if its width is under a fifth of its energy, and this one's width is 0.81 eV. The lowest zero that is sharp, or has little loss, is the plasmon at 11.84 eV.", "Up to 8 eV, the mean ε₂ of the transitions between bands has local peaks of 7.5 at 5.6 eV and 4.9 at 7.6 eV. It is already over 1 at 0.3 eV, the lowest energy that is looked at, so no onset is given. A clear window, in which it stays under 1 just above the plasmon, is looked for only where the plasmon lies under 5 eV.", "Between 0.5 and 5 eV, a small sphere of it in water absorbs with its most prominent peak at 3.70 eV, where its cross-section for each volume is 73 μm² per μm³ and ε is −1.6 + 4.7i. The sphere's plasmon needs ε₁ near −3.5 and a small ε₂."]}, "run_times": {"this_property": ["r²SCAN single point with independent-particle optics (4 atoms, 9×9×9 k-mesh, 69 bands, k·p interpolation between the k-points): 18 s on 4 vCPUs (AMD EPYC)."]}}